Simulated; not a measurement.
{"formula": "K2Te2O5", "space_group": "P2_1/c", "property": "phonon spectrum", "method": {"name": "harmonic phonons by finite displacements in r²SCAN", "program": "The DFT code for the forces and phonopy 4.13 for the interpolation, with our own scripts for the force constants and sums", "known_error": "In our tests of r²SCAN on insulators without moments, the highest optical frequency at Γ, without any longitudinal shift, was typically 1.3% from the measured one (91 crystals) and the entropy at 298 K 1.2% (62), with nine in ten within about 6 and 4%, but one soft polar mode was 30% too low."}, "notes": ["The force constants are from frozen waves at 8 distinct wavevectors, on a superlattice that is at least 10 Å across.", "The LO–TO splitting is from Born charges and ε∞ found by perturbation theory with r²SCAN.", "The optical frequencies at Γ are without the shift of the longitudinal modes.", "The sums over the modes are given whether or not the crystal survives to each temperature, and leave out anharmonicity and thermal expansion.", "An instability between the calculated wavevectors could be missed, as could a weak one to a uniform strain.", "The Debye temperature is that of a Debye spectrum with the same mean frequency, and can lie far from the usual one, which rests on the sound waves.", "The dispersion's lines are in the reciprocal axes of the conventional cell, and run from Γ up to the wave that doubles the primitive cell. A point with * is interpolated, which is least sure for the lowest branches, and can make a real mode imaginary. At ζ = 0 the longitudinal modes have their shift for that direction. Only the lowest and the highest modes are listed, and … stands for the rest.", "Wavevectors q are in the reciprocal axes of the conventional cell.", "The values leave out spin–orbit coupling.", "The remaining notes are on the crystal's structure and ground state.", "The gap in r²SCAN is typically 20 to 30% too narrow, by our tests."], "structure": {"cell": {"a": 7.749, "b": 15.253, "c": 5.489, "beta": 94.09}, "sites": [["K", "4e", 0.1188, 0.1814, 0.2363], ["K", "4e", 0.3726, 0.0675, 0.7667], ["Te", "4e", 0.1204, 0.5627, 0.7515], ["Te", "4e", 0.4165, 0.6835, 0.1956], ["O", "4e", 0.0519, 0.146, 0.7264], ["O", "4e", 0.1439, 0.5614, 0.4169], ["O", "4e", 0.3173, 0.6358, 0.8382], ["O", "4e", 0.4335, 0.0904, 0.267], ["O", "4e", 0.4445, 0.2448, 1.0019]], "relaxed_in": "r²SCAN", "starting_structure": "a calculated one from the Materials Project"}, "values": {"has_imaginary_modes": false, "highest_frequency_cm-1": 787, "optical_frequencies_at_gamma_cm-1": [32, 37, 42, 52, 53, 55, 63, 68, 70, 80, 81, 86, 86, 90, 91, 98, 99, 100, 103, 105, 107, 110, 113, 118, 118, 124, 125, 128, 130, 132, 132, 138, 138, 140, 140, 143, 144, 144, 144, 145, 153, 157, 162, 166, 167, 167, 169, 170, 170, 174, 176, 176, 186, 187, 196, 197, 204, 215, 217, 243, 249, 250, 252, 290, 291, 293, 293, 313, 314, 318, 318, 323, 324, 328, 333, 334, 356, 362, 364, 365, 366, 428, 428, 437, 438, 592, 594, 595, 626, 626, 642, 663, 676, 703, 707, 711, 717, 752, 752, 757, 763, 766, 775, 778, 778], "highest_longitudinal_frequency_at_gamma_cm-1": 787, "frequencies_at_zone_boundary_cm-1": {"q = (0, 1/2, 0)": [19, 19, 24, 24, 37, 37, 48, 48, 61, 61, 74, 74, 75, 75, 87, 87, 94, 94, 95, 95, 102, 102, 107, 107, 113, 113, 121, 121, 127, 127, 130, 130, 135, 135, 138, 138, 141, 141, 142, 142, 144, 144, 150, 150, 164, 164, 167, 167, 169, 169, 172, 172, 176, 176, 186, 186, 196, 196, 205, 205, 216, 216, 249, 249, 251, 251, 291, 291, 293, 293, 313, 313, 319, 319, 323, 323, 333, 333, 356, 356, 364, 364, 368, 368, 428, 428, 438, 438, 594, 594, 617, 617, 637, 637, 676, 676, 705, 705, 718, 718, 753, 753, 764, 764, 776, 776, 779, 779], "q = (1/2, 0, 0)": [32, 34, 40, 44, 51, 53, 56, 57, 58, 70, 71, 79, 80, 81, 82, 86, 92, 92, 98, 99, 102, 106, 106, 106, 108, 117, 122, 127, 127, 127, 128, 128, 131, 134, 135, 137, 138, 141, 145, 146, 150, 150, 152, 154, 154, 157, 158, 161, 164, 164, 169, 169, 177, 177, 178, 193, 194, 196, 202, 208, 218, 220, 242, 248, 249, 251, 288, 291, 296, 299, 315, 316, 316, 323, 324, 325, 330, 331, 333, 336, 360, 363, 365, 365, 432, 437, 438, 441, 592, 599, 603, 621, 635, 669, 670, 670, 701, 708, 719, 726, 748, 752, 757, 767, 768, 773, 778, 783], "q = (1/2, 1/2, 0)": [40, 40, 41, 41, 50, 50, 53, 53, 64, 64, 77, 77, 78, 78, 85, 85, 91, 91, 96, 96, 106, 106, 108, 108, 116, 116, 122, 122, 123, 123, 130, 130, 133, 133, 136, 136, 139, 139, 147, 147, 149, 149, 152, 152, 156, 156, 160, 160, 166, 166, 169, 169, 174, 174, 187, 187, 195, 195, 203, 203, 219, 219, 246, 246, 250, 250, 290, 290, 298, 298, 315, 315, 322, 322, 323, 323, 329, 329, 335, 335, 361, 361, 366, 366, 436, 436, 438, 438, 597, 597, 606, 606, 653, 653, 672, 672, 703, 703, 724, 724, 753, 753, 757, 757, 774, 774, 780, 780], "q = (0, 0, 1/2)": [44, 44, 49, 49, 57, 57, 66, 66, 67, 67, 77, 77, 82, 82, 88, 88, 93, 93, 94, 94, 99, 99, 105, 105, 106, 106, 110, 110, 111, 111, 122, 122, 124, 124, 130, 130, 132, 132, 141, 141, 150, 150, 159, 159, 160, 160, 165, 165, 168, 168, 172, 172, 174, 174, 188, 188, 192, 192, 194, 194, 215, 215, 223, 223, 280, 280, 285, 285, 301, 301, 303, 303, 322, 322, 331, 331, 344, 344, 346, 346, 377, 377, 380, 380, 442, 442, 446, 446, 597, 597, 605, 605, 655, 655, 666, 666, 711, 711, 729, 729, 753, 753, 761, 761, 766, 766, 770, 770], "q = (0, 1/2, 1/2)": [46, 46, 46, 46, 61, 61, 61, 61, 69, 69, 80, 80, 82, 82, 84, 84, 90, 90, 94, 94, 103, 103, 104, 104, 106, 106, 109, 109, 118, 118, 120, 120, 123, 123, 129, 129, 130, 130, 142, 142, 152, 152, 158, 158, 160, 160, 166, 166, 166, 166, 172, 172, 173, 173, 188, 188, 192, 192, 198, 198, 210, 210, 225, 225, 281, 281, 284, 284, 302, 302, 302, 302, 322, 322, 331, 331, 344, 344, 346, 346, 379, 379, 379, 379, 443, 443, 445, 445, 598, 598, 605, 605, 655, 655, 666, 666, 711, 711, 728, 728, 753, 753, 761, 761, 767, 767, 769, 769], "q = (1/2, 0, 1/2)": [50, 50, 53, 53, 64, 64, 65, 65, 72, 72, 77, 77, 84, 84, 84, 84, 95, 95, 99, 99, 102, 102, 104, 104, 107, 107, 113, 113, 117, 117, 119, 119, 125, 125, 132, 132, 138, 138, 142, 142, 152, 152, 155, 155, 157, 157, 160, 160, 162, 162, 169, 169, 174, 174, 184, 184, 189, 189, 202, 202, 209, 209, 224, 224, 282, 282, 290, 290, 302, 302, 308, 308, 319, 319, 326, 326, 337, 337, 348, 348, 373, 373, 378, 378, 441, 441, 444, 444, 600, 600, 613, 613, 653, 653, 657, 657, 709, 709, 729, 729, 751, 751, 758, 758, 769, 769, 773, 773], "q = (1/2, 1/2, 1/2)": [51, 51, 53, 53, 64, 64, 65, 65, 71, 71, 80, 80, 81, 81, 87, 87, 93, 93, 98, 98, 101, 101, 102, 102, 108, 108, 114, 114, 117, 117, 120, 120, 122, 122, 134, 134, 140, 140, 141, 141, 151, 151, 154, 154, 158, 158, 160, 160, 163, 163, 170, 170, 173, 173, 184, 184, 187, 187, 199, 199, 216, 216, 221, 221, 283, 283, 289, 289, 304, 304, 306, 306, 321, 321, 324, 324, 338, 338, 347, 347, 374, 374, 376, 376, 442, 442, 444, 444, 600, 600, 613, 613, 653, 653, 657, 657, 709, 709, 729, 729, 751, 751, 757, 757, 770, 770, 772, 772]}, "dispersion_cm-1": {"(ζ, 0, 0)": {"ζ = 0": [0, 0, 0, 32, 37, 42, 52, 53, 55, 63, 68, 70, 80, 81, 86, 86, 90, 91, "…", 763, 769, 775, 778, 787], "ζ = 1/4*": [18, 20, 38, 44, 47, 48, 49, 55, 59, 65, 68, 68, 79, 80, 81, "…", 765, 769, 775, 776, 786], "ζ = 1/2": [32, 34, 40, 44, 51, 53, 56, 57, 58, 70, 71, 79, 80, 81, 82, "…", 767, 768, 773, 778, 783]}, "(0, ζ, 0)": {"ζ = 0": [0, 0, 0, 32, 37, 42, 53, 54, 55, 63, 68, 72, 80, 81, 86, 86, 91, 92, "…", 766, 775, 778, 778, 780], "ζ = 1/4*": [9, 12, 19, 27, 35, 43, 50, 52, 57, 63, 70, 73, 77, 80, 87, "…", 766, 775, 777, 779, 780], "ζ = 1/2": [19, 19, 24, 24, 37, 37, 48, 48, 61, 61, 74, 74, 75, 75, 87, 87, 94, 94, 95, 95, 102, 102, 107, 107, 113, 113, 121, 121, 127, 127, "…", 718, 718, 753, 753, 764, 764, 776, 776, 779, 779]}, "(0, 0, ζ)": {"ζ = 0": [0, 0, 0, 32, 37, 42, 52, 53, 55, 66, 68, 70, 80, 81, 86, 86, 90, 91, "…", 763, 766, 775, 778, 778], "ζ = 1/4*": [26, 32, 42, 44, 48, 50, 55, 59, 68, 72, 74, 78, 80, 83, 83, "…", 763, 764, 772, 773, 774], "ζ = 1/2": [44, 44, 49, 49, 57, 57, 66, 66, 67, 67, 77, 77, 82, 82, 88, 88, 93, 93, 94, 94, 99, 99, 105, 105, 106, 106, 110, 110, 111, 111, "…", 729, 729, 753, 753, 761, 761, 766, 766, 770, 770]}}, "density_of_states": {"bin_width_cm-1": 40, "percent_of_modes": [2, 10, 14, 16, 12, 4, 2, 7, 7, 4, 2, 2, 0, 0, 2, 2, 3, 2, 5, 4]}, "mean_frequency_cm-1": 282, "mean_frequency_by_element_cm-1": {"K": 129, "Te": 172, "O": 386}, "debye_temperature_of_the_mean_frequency_K": 540, "widest_gap_cm-1": 124, "branch_groups": [{"branches": 84, "range_cm-1": [0, 390], "kinetic_energy_percent": {"O": 46, "K": 29, "Te": 26}}, {"branches": 4, "range_cm-1": [427, 467], "kinetic_energy_percent": {"O": 93}}, {"branches": 20, "range_cm-1": [591, 787], "kinetic_energy_percent": {"O": 90, "Te": 10}}], "zero_point_energy_meV_per_atom": 52.4, "vibrational_free_energy_meV_per_atom": {"50 K": 52, "100 K": 49, "200 K": 33, "298 K": 8, "600 K": -105, "1000 K": -312}, "vibrational_entropy_J_per_K_mol_atoms": {"50 K": 3.3, "100 K": 9.6, "200 K": 20.1, "298 K": 27.8, "600 K": 43.4, "1000 K": 55.6}, "isochoric_heat_capacity_J_per_K_mol_atoms": {"50 K": 6.1, "100 K": 12.2, "200 K": 17.9, "298 K": 20.6, "600 K": 23.5, "1000 K": 24.4}, "isochoric_specific_heat_at_298_K_J_per_g_K": 0.449, "mean_on_site_force_constant_N_per_m": {"K": 42, "Te": 471, "O": 190}, "rms_displacement_along_one_axis_at_298_K_Å": {"K": 0.133, "Te": 0.103, "O": 0.129}, "rms_displacement_along_one_axis_at_0_K_Å": {"K": 0.061, "Te": 0.038, "O": 0.067}, "rms_displacement_by_axis_at_298_K_Å": {"K": {"a": 0.137, "b": 0.134, "c": 0.128}, "Te": {"a": 0.104, "b": 0.104, "c": 0.103}, "O": {"a": 0.128, "b": 0.135, "c": 0.124}}}, "ground_state": {"method": "r²SCAN", "program": "dft", "energy_above_hull_meV_per_atom": 0, "magnetic_order": "none"}, "notes_on_the_results": {"notes": ["The zone's boundary is listed only where a wave doubles the cell. The softest mode there has 60% of its kinetic energy on Te, 21% on K and 20% on O, and moves the atoms mostly along a."]}, "run_times": {"this_property": ["r²SCAN single point, 247 runs: from 15 s (36 atoms, 32 k-points) to 93 s (72 atoms, 16 k-points) on 16 vCPUs, summing to 2.9 h.", "r²SCAN DFPT permittivity and Born charges with their ground state (36 atoms, 18 k-points, further k-points of its own for the field's response): 41 s on 16 vCPUs (Intel Xeon).", "phonopy, phonon spectrum and thermal properties from given force constants (36 atoms): 7 s on 4 vCPUs (AMD EPYC).", "phonopy, phonon density of states from given force constants (36 atoms): 2 s on 4 vCPUs (AMD EPYC).", "phonopy, phonon dispersion from given force constants (36 atoms): 2 s on 4 vCPUs (AMD EPYC).", "Together these used 46 vCPU-hours."]}}